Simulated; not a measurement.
{"formula": "LaNb7O19", "space_group": "P321", "property": "band gap", "method": {"name": "HSE06, without phonons or spin–orbit coupling, but for the values that name the coupling", "program": "dft", "known_error": "In our tests on 25 oxides of early transition metals to which it gave 2 to 4 eV, HSE06 missed the measured gap, mostly an edge of absorption, by 0.4 eV on average, and was usually too wide."}, "structure": {"cell": {"a": 6.254, "c": 20.111}, "sites": [["La", "2d", "1/3", "2/3", 0.1537], ["Nb", "2d", "1/3", "2/3", 0.8414], ["Nb", "3e", 0.6448, 0, 0], ["Nb", "3f", 0.3591, 0, 0.5], ["Nb", "6g", 0.0004, 0.3591, 0.3124], ["O", "2d", "1/3", "2/3", 0.0226], ["O", "2d", "1/3", "2/3", 0.2854], ["O", "2d", "1/3", "2/3", 0.5111], ["O", "2d", "1/3", "2/3", 0.6821], ["O", "3e", 0.2429, 0, 0], ["O", "3f", 0.7569, 0, 0.5], ["O", "6g", -0.0002, 0.7545, 0.6928], ["O", "6g", 0.0349, 0.4132, 0.4032], ["O", "6g", 0.0537, 0.4287, 0.7908], ["O", "6g", 0.0575, 0.6207, 0.9058]], "relaxed_in": "r²SCAN", "starting_structure": "a measured one from the Crystallography Open Database"}, "values": {"band_gap_eV": 3.6, "gap_type": "indirect", "valence_top_at": "Γ", "conduction_bottom_at": "M", "least_direct_gap_eV": 3.79, "least_direct_gap_at": "M", "band_gap_with_spin_orbit_eV": 3.56}, "ground_state": {"method": "r²SCAN", "program": "dft", "energy_above_hull_meV_per_atom": 0, "band_gap_eV": 2.64, "magnetic_order": "none"}, "notes_on_the_results": {"notes": ["The gap with spin–orbit coupling is HSE06's, less the 0.04 eV that the coupling takes from the gap in r²SCAN on this structure."]}, "run_times": {"this_property": ["HSE06 single point with band energies (54 atoms, 36 k-points, bands at 1 k-point): 6.2 min on 32 vCPUs (Intel Xeon).", "r²SCAN+SOC single point with band energies (54 atoms, 36 k-points, with a search for the band edges over many further k-points): 85 min on 16 vCPUs (AMD EPYC).", "Together these used 26 vCPU-hours.", "Of these, the runs added for a study of the band edges with spin–orbit coupling (methods run: r²SCAN+SOC) used 23 vCPU-hours.", "A calculation may also rest on runs that weren't added for it."]}}